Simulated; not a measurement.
{"film": "amorphous In–Ga oxide (In:Ga = 2:1)", "defect": "an oxygen vacancy", "method": "Plane-wave PAW DFT in VASP 6.6.1, with the potentials In_d, Ga_d_GW, Zn, O and H, at 450 eV, in a periodic amorphous cell of about 72 metal atoms, made self-consistent at the one k-point (¼, ¼, ¼). Each run begins with a rough one in PBEsol, which in a charged cell gives a BRMIX warning, as it starts from neutral atoms. Every run is a single point at a structure that r²SCAN relaxed in our DFT code, in a cell that a learned potential had quenched. A defect's structure is a minimum from a search about one site. It needn't be the lowest there, nor its charge the stable one. The cell has one defect for about 100 O, and a uniform background cancels any charge. Its O are matched to the perfect film's by the least movement, which also names any vacant site, and a distance from the defect is from the nearest of that site and its H. The O K edge is the absorption of X-rays by one O's 1s electron, in the dipole approximation, as the mean of three polarisations. The cell is made self-consistent, without spin, with a whole 1s electron or half of one taken from that O and from the cell, in the meta-GGA r²SCAN or LAK. With that density held, the empty levels are found at four special k-points. A line's energy is its level, plus the cost in total energy of the whole hole in the same functional, plus one constant for each method, which puts crystalline ZnO's highest peak at 537.6 eV, the median of seven published spectra, which span 1.1 eV. Lines are Gaussians, 1 eV wide at half height, and there are no vibrations or excitations of a second electron. Everything is for 528 to 548 eV. The edge is where the cross-section first reaches 0.25 Mb, the mean energy is weighted by it, and a peak is a maximum that stands out by 3% of the highest. An initial-state shift is the depth of r²SCAN's 1s level with no hole, less the mean in the perfect cell. For that, the levels of the half of the atoms that lie furthest from the defect are aligned with the perfect cell's. The O is the hydroxyl's, or at a vacancy the one within 4 Å whose level the vacancy changes most, up or down. It's compared with the O at the same site of the perfect film. A film's spectrum would be the mean over all its O. The initial-state shifts aren't corrected for the charged defect's periodic images or background. In, Ga and Zn count as bonded to O within 2.65, 2.35 and 2.5 Å, and to H within 2.45, 2.2 and 2.25, and H to O within 1.3.", "film's_making": "The film is modelled by 8 cubic, periodic and stoichiometric cells of 180 atoms, with no surface and no hydrogen of their own. A learned potential cooled each from a melt, at 10 K/ps from 1,900 to 700 K, at no pressure. r²SCAN relaxed the cells to zero pressure, though a cube keeps a shear stress of about 1 GPa, and aged them: it put a vacancy (neutral, and +2) or a proton at each O, or a hydride beside each metal atom, relaxed, undid that and relaxed again, and kept any form that was over 0.04 eV lower with no O–O or metal–metal bond. A wider search can still find lower ones. A sputtered or ALD film isn't made so, and its structure may differ.", "known_errors": "At three sites in r²SCAN with a whole hole, a 3×3×3 mesh in place of the four k-points changed the cross-section by 1% on average, and moved the edge and peaks by at most 0.1 eV, though a faint peak can come or go. No larger cell was tried, and no second code has repeated a spectrum.", "lab_check": "Six measured peaks of crystalline β-Ga₂O₃, In₂O₃ and Mg(OH)₂ were compared with our nearest ones. On the scale that we had fixed beforehand, from the highest peaks of ZnO and MgO, r²SCAN's with a whole hole were 1.0 eV off on average, or 30% of the peaks' spacing, which misses our bar of 15%. That matched different peaks of MgO, so after seeing the spectra we set the scale here on ZnO alone. On it the miss is 0.5 eV (15%) with a whole hole in either functional, which is no fresh test. Half a hole does as well on the oxides, but gives no separate first peak in the hydroxide. The heights weren't checked, and we found no measured spectrum of a film like these or of a defect.", "series": "O K edges: oxygen vacancies in amorphous In–Ga oxide (In:Ga = 2:1)", "cell": {"name": "cell 8, site 99", "atoms_with_no_defect": "In48 Ga24 O108", "side_Å": 13.11, "film's_density_g/cm³": 6.44}, "charge": "+2", "metals_about_the_vacant_site_in_the_perfect_film": "In2Ga2", "atoms_within_4_Å_of_the_defect_or_described_below,_by_their_numbers_in_this_cell,_xyz_in_Å": "the vacant site: 0.00 0.00 0.00; O 94: 1.42 0.71 0.11; In 27: -1.00 -1.23 -0.87; O 86: -1.82 0.40 0.14; Ga 62: 1.55 -0.87 1.09; In 16: -0.61 1.89 0.89; O 120: 0.19 -0.16 -2.31; O 173: 0.10 -1.96 1.40; Ga 60: 1.24 1.46 -1.77; O 127: -0.17 2.52 -1.01; O 111: 0.38 -2.89 -1.24; O 78: 1.56 -0.28 2.91; O 140: 2.98 -1.55 0.22; Ga 48: 2.50 2.17 0.70; O 176: 1.18 2.67 1.88; O 174: -1.02 1.41 3.03; O 119: -2.27 -2.77 -0.04; O 122: -2.69 -1.23 -2.18; In 2: -3.32 0.65 -1.47; O 131: 2.68 0.50 -2.60; Ga 68: 1.44 -1.19 -3.35", "about_this_form": ["The film doesn't go back once this defect is undone, so its changes include a lasting rearrangement."], "O": "atom 122", "is": "the most changed O within 4 Å", "neighbours_(and_how_many_O_each_metal_has)": "Ga at 2.07 Å (6 O), In at 2.11 Å (6 O), In at 2.14 Å (6 O), In at 2.42 Å (7 O)", "from_the_defect_Å": 3.67, "in_the_perfect_film": "In at 2.00 Å (5 O), In at 2.04 Å (6 O), In at 2.19 Å (6 O)", "moved_from_there_Å": 1.45, "initial-state_shift_in_r²SCAN_eV": -0.85, "of_which_the_change_from_the_perfect_film_eV": -0.62, "absorption_in_the_perfect_film": {"cross-section_in_Mb_at_every_0.5_eV_from_528_eV": {"r²SCAN, whole hole": "0.00 0.00 0.00 0.00 0.01 0.04 0.11 0.24 0.49 0.89 1.15 1.04 0.72 0.54 0.50 0.56 0.71 0.69 0.59 0.62 0.66 0.62 0.60 0.62 0.54 0.42 0.36 0.33 0.30 0.30 0.30 0.33 0.38 0.44 0.45 0.40 0.37 0.40 0.43 0.43 0.43", "r²SCAN, half a hole": "0.00 0.00 0.00 0.01 0.02 0.06 0.12 0.24 0.47 0.81 1.14 1.13 0.92 0.73 0.60 0.69 0.78 0.72 0.75 0.82 0.78 0.73 0.79 0.79 0.65 0.54 0.46 0.40 0.37 0.36 0.38 0.41 0.46 0.50 0.47 0.41 0.43 0.46 0.45 0.46 0.48", "LAK, whole hole": "0.00 0.00 0.00 0.00 0.01 0.05 0.13 0.26 0.51 0.89 1.11 1.00 0.70 0.54 0.52 0.59 0.72 0.67 0.56 0.58 0.61 0.57 0.55 0.58 0.53 0.42 0.35 0.32 0.29 0.28 0.29 0.32 0.37 0.44 0.45 0.40 0.37 0.40 0.43 0.43 0.44"}, "peaks_in_eV_(and_Mb)": {"r²SCAN, whole hole": "533.1 (1.16), 536.2 (0.73), 537.9 (0.66), 544.8 (0.46)", "r²SCAN, half a hole": "533.2 (1.19), 536.0 (0.78), 537.5 (0.82), 539.2 (0.81), 544.5 (0.50)", "LAK, whole hole": "533.1 (1.11), 536.1 (0.73), 537.9 (0.61), 544.8 (0.46)"}, "edge_eV": {"r²SCAN, whole hole": 531.52, "r²SCAN, half a hole": 531.52, "LAK, whole hole": 531.46}, "mean_energy_eV": {"r²SCAN, whole hole": 538.45, "r²SCAN, half a hole": 538.54, "LAK, whole hole": 538.43}}, "absorption_with_the_defect": {"cross-section_in_Mb_at_every_0.5_eV_from_528_eV": {"r²SCAN, whole hole": "0.00 0.00 0.00 0.01 0.02 0.05 0.10 0.18 0.31 0.53 0.80 0.96 1.08 0.91 0.61 0.52 0.55 0.65 0.81 0.86 0.80 0.79 0.72 0.65 0.65 0.65 0.54 0.40 0.35 0.37 0.37 0.36 0.33 0.31 0.30 0.30 0.30 0.29 0.28 0.30 0.33", "r²SCAN, half a hole": "0.00 0.00 0.01 0.02 0.05 0.08 0.13 0.21 0.35 0.55 0.72 0.95 1.14 0.94 0.68 0.62 0.65 0.75 0.90 0.94 0.98 0.97 0.94 0.87 0.81 0.83 0.69 0.52 0.49 0.50 0.49 0.43 0.39 0.38 0.36 0.36 0.34 0.31 0.32 0.35 0.37", "LAK, whole hole": "0.00 0.00 0.00 0.01 0.02 0.05 0.10 0.17 0.29 0.50 0.76 0.93 1.08 0.93 0.62 0.51 0.53 0.63 0.79 0.84 0.77 0.75 0.69 0.62 0.60 0.61 0.55 0.41 0.35 0.36 0.37 0.35 0.32 0.30 0.30 0.29 0.30 0.29 0.28 0.30 0.33"}, "peaks_in_eV_(and_Mb)": {"r²SCAN, whole hole": "534.0 (1.08), 537.4 (0.86)", "r²SCAN, half a hole": "534.0 (1.14), 538.2 (0.99)", "LAK, whole hole": "534.0 (1.08), 537.3 (0.84)"}, "edge_eV": {"r²SCAN, whole hole": 531.82, "r²SCAN, half a hole": 531.67, "LAK, whole hole": 531.86}, "mean_energy_eV": {"r²SCAN, whole hole": 538.32, "r²SCAN, half a hole": 538.52, "LAK, whole hole": 538.34}}, "change_from_the_perfect_film_eV": {"edge": {"r²SCAN, whole hole": 0.3, "r²SCAN, half a hole": 0.15, "LAK, whole hole": 0.4}, "mean energy": {"r²SCAN, whole hole": -0.13, "r²SCAN, half a hole": -0.02, "LAK, whole hole": -0.1}}, "run_times": ["r²SCAN ground state, with core levels and field gradients, in VASP, 2 runs (179 to 180 atoms): 632 to 670 s each on 16 vCPUs (Intel Xeon).", "r²SCAN single point with a core hole, and its absorption at that density, in VASP, 2 runs (179 to 180 atoms): 2,440 to 3,182 s each on 16 vCPUs (AMD EPYC, Intel Xeon).", "r²SCAN single point with half a core hole, and its absorption at that density, in VASP, 2 runs (179 to 180 atoms): 2,008 to 2,825 s each on 16 vCPUs (AMD EPYC, Intel Xeon).", "LAK single point with a core hole, and its absorption at that density, in VASP, 2 runs (179 to 180 atoms): 2,974 to 3,663 s each on 16 vCPUs (AMD EPYC, Intel Xeon).", "LAK ground state, with core levels and field gradients, in VASP, 2 runs (179 to 180 atoms): 780 to 1,567 s each on 16 vCPUs (Intel Xeon)."]}